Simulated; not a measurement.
{"material": "amorphous B₆₄H₂₉N₇ at 2.025 g/cm³", "nominal_atomic_percent": {"B": 64.0, "H": 29.0, "N": 7.0}, "how_its_cells_were_made": "Learned potentials (NEPs) cooled 6 melts of about 126 atoms (starting temperature 2100 to 2400 K) at 4.7 to 20 K/ps, at the stated density. Of several coolings of each, the amorphous one of lowest energy was annealed by the learned potential PET-MAD. The amorphous ones were 6 from NEP89. VASP, in r²SCAN+rVV10 without spin, then relaxed each glass's atoms at 0 K. Springs hindered gas molecules from forming while it was hot. The density is an input. So fast a quench leaves far more dangling bonds than a real film has, and the composition may really crystallise or unmix.", "cell": "Number 4 of 6. One cell's values scatter about the glass's.", "atoms_in_the_cell": {"B": 82, "H": 37, "N": 9}, "structure": {"method": "A learned potential's quench, last relaxed in r²SCAN+rVV10 by our DFT code.", "cubic_cell_side_angstrom": 9.513, "positions_angstrom": {"B": [[3.55, 5.28, 7.4], [1.3, 3.89, 6.02], [8.34, 2.5, 3.85], [2.22, 2.75, 7.11], [8.86, 0.19, 7.46], [4.05, 2.5, 7.36], [7.63, 0.49, 0.69], [3.41, 1.8, 6.01], [8.0, 6.94, 5.84], [4.99, 7.28, 1.47], [3.24, 6.82, 1.0], [3.16, 0.21, 5.74], [4.62, 3.18, 5.77], [9.13, 6.67, 7.3], [4.9, 9.09, 1.62], [3.78, 4.27, 4.58], [8.85, 8.55, 3.46], [3.33, 3.81, 8.3], [2.61, 5.17, 5.72], [4.01, 1.82, 3.13], [8.07, 2.15, 0.29], [9.38, 1.66, 7.95], [8.62, 8.24, 5.07], [6.37, 6.7, 6.36], [0.22, 9.04, 6.11], [2.0, 4.51, 7.42], [0.04, 7.09, 1.05], [6.37, 0.65, 3.64], [8.63, 3.69, 2.68], [8.92, 7.39, 8.92], [2.94, 7.39, 4.1], [3.46, 0.35, 2.51], [5.55, 6.1, 4.03], [8.99, 0.82, 3.33], [8.11, 8.12, 0.81], [3.97, 8.6, 4.93], [8.1, 0.17, 5.89], [4.75, 4.06, 7.41], [2.4, 6.69, 2.61], [7.83, 1.18, 4.61], [7.73, 5.68, 6.89], [3.47, 0.17, 0.77], [1.75, 8.34, 2.98], [7.55, 3.48, 1.27], [1.93, 2.42, 5.38], [0.35, 8.27, 7.75], [8.12, 5.91, 8.52], [4.26, 8.19, 0.24], [7.85, 9.36, 2.29], [6.41, 2.13, 1.07], [7.02, 6.42, 3.07], [4.88, 9.17, 3.38], [9.19, 1.2, 1.45], [1.91, 9.31, 1.41], [4.52, 4.98, 3.28], [0.18, 2.31, 2.76], [8.48, 6.84, 4.0], [6.28, 0.54, 1.86], [2.53, 8.3, 0.16], [6.62, 2.28, 4.19], [6.27, 8.01, 7.86], [2.6, 9.22, 4.14], [6.89, 3.35, 2.87], [6.85, 8.37, 5.84], [4.1, 6.57, 2.9], [7.18, 7.24, 9.19], [8.28, 7.49, 2.32], [6.66, 6.96, 1.48], [3.36, 2.62, 4.45], [9.24, 3.02, 1.28], [5.55, 7.57, 3.04], [0.74, 9.26, 4.06], [5.67, 1.98, 2.73], [1.58, 7.62, 1.42], [6.46, 6.25, 8.04], [4.44, 5.04, 5.94], [5.74, 8.72, 4.59], [2.11, 3.83, 4.49], [6.17, 4.84, 3.05], [1.5, 0.43, 5.42], [7.72, 8.93, 8.75], [7.08, 9.51, 7.24]], "H": [[1.18, 6.43, 4.86], [5.58, 2.38, 0.26], [1.76, 5.73, 2.83], [8.71, 3.55, 8.42], [1.49, 4.18, 3.56], [5.57, 5.75, 8.59], [3.16, 5.82, 0.39], [6.36, 0.93, 7.44], [7.11, 4.41, 0.69], [5.84, 3.99, 7.86], [4.65, 1.73, 8.04], [8.95, 4.76, 3.0], [4.23, 8.02, 7.58], [0.12, 4.01, 5.99], [0.62, 6.12, 7.05], [1.56, 2.45, 8.95], [1.34, 2.33, 2.92], [2.61, 4.18, 0.76], [2.12, 7.24, 8.0], [3.87, 3.13, 0.71], [1.81, 1.04, 8.21], [3.56, 1.11, 0.07], [0.96, 1.65, 5.17], [4.75, 9.43, 8.15], [9.4, 5.91, 1.12], [2.03, 7.21, 5.98], [0.56, 3.57, 0.64], [6.45, 2.29, 6.25], [9.43, 6.12, 3.94], [8.44, 5.0, 9.18], [6.6, 3.75, 5.63], [1.51, 1.59, 0.83], [7.86, 4.57, 6.5], [5.01, 4.54, 2.2], [3.64, 6.34, 7.89], [1.21, 4.86, 8.23], [2.41, 8.77, 7.53]], "N": [[1.88, 8.21, 8.24], [1.36, 1.94, 8.07], [6.09, 2.87, 5.49], [4.84, 8.42, 8.3], [8.41, 2.58, 8.38], [2.14, 6.56, 5.2], [3.06, 3.47, 0.2], [0.96, 0.75, 0.95], [5.41, 6.04, 5.49]]}}, "density": {"method": "It's an input.", "g_per_cm3": 2.02}, "pressure": {"method": "The static pressure at that density, in r²SCAN+rVV10 by our DFT code.", "known_error": "It was within 1.5 GPa of VASP's in 19 films. It depends on the quench, and isn't a prediction of a deposited film's stress.", "gpa": 7.6}, "thermal_conductivity": {"method": "Calculated by the harmonic theory of Allen and Feldman, in r²SCAN+rVV10 without spin, by our plane-wave PAW DFT code. That relaxed the cell's atoms again at its volume, to 0.003 eV/Å, and found its force constants by perturbation theory, at 500 eV and the k-point (¼, ¼, ¼). They were interpolated to 4×4×4 wavevectors, with the long-ranged forces of the Born charges. A mode's diffusivity sums its couplings to the others by the heat flux, and we gave that sum's delta function a Gaussian's standard deviation of 2 meV, which is four spacings of the lower half of the modes. The modes have Bose–Einstein statistics, and the structure is frozen at every temperature. Anharmonicity, the long free paths of sound waves, any electrons' heat and a film's interfaces are left out.", "known_error": "It failed its check, and can read far too low. For 17 films of silicon nitride, silicon and carbon at room temperature, it gave a median 0.7 of the measured value, and 0.4 to 1.0 for eight in ten. It told them apart no better than one constant does. Hydrogenated silicon came out at a third of the measured value, and a bulk diamond-like carbon at under a tenth. Three carbon films read 0.8 to 1.5 at room temperature, and 0.4 to 0.9 at 100 K.", "cautions": ["Some of these results are doubtful; see the notes after them."], "at_300_k_w_per_m_k": 1.02, "along_x_y_and_z_at_300_k_w_per_m_k": [1.13, 0.894, 1.04], "by_temperature_w_per_m_k": {"100 K": 0.332, "150 K": 0.546, "200 K": 0.736, "250 K": 0.894, "300 K": 1.02, "400 K": 1.2, "500 K": 1.31, "600 K": 1.38}, "notes_on_the_results": {"cautions": ["In this cell, halving or doubling the Gaussian changes the value at 100 K by 26%."]}}, "dielectric_response": {"method": "Perturbation theory in r²SCAN+rVV10 by our DFT code, on a shifted 2×2×2 mesh, with the ions' part from the harmonic modes at Γ. One soft mode can dominate that part in a cell.", "known_error": "These weren't checked against measurements, and defect levels in a quenched cell's gap can inflate them. In 16 cells the electronic constant was a median 7% above that of a method in VASP, and the static one 11%.", "electronic_dielectric_constant": 8.55, "static_dielectric_constant": 10.4, "mean_born_charges_e": {"B": 0.17, "H": 0.03, "N": -1.68}}, "run_times": ["r²SCAN+rVV10 relaxation, perturbation theory with a field and Allen–Feldman sums in our DFT code (128 atoms): 504 s on 16 vCPUs (AMD EPYC)."]}